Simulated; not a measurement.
{"material": "amorphous B₄₆H₃₈N₁₆ at 1.966 g/cm³", "nominal_atomic_percent": {"B": 46.0, "H": 38.0, "N": 16.0}, "how_its_cells_were_made": "Learned potentials (NEPs) cooled 6 melts of about 135 atoms (starting temperature 3100 to 3300 K) at 6.8 to 7.2 K/ps, at the stated density. Of several coolings of each, the amorphous one of lowest energy was annealed by the learned potential PET-MAD. The amorphous ones were 5 from NEP89. VASP, in r²SCAN+rVV10 without spin, then relaxed each glass's atoms at 0 K. Springs hindered gas molecules from forming while it was hot. The density is an input. So fast a quench leaves far more dangling bonds than a real film has, and the composition may really crystallise or unmix.", "remarks": ["Some of these results are doubtful; see the notes after them."], "cell": "Number 1 of 5. One cell's values scatter about the glass's.", "atoms_in_the_cell": {"B": 62, "H": 51, "N": 21}, "structure": {"method": "A learned potential's quench, last relaxed in r²SCAN+rVV10 by our DFT code.", "cubic_cell_side_angstrom": 9.502, "positions_angstrom": {"B": [[1.11, 0.53, 4.4], [8.16, 8.12, 5.96], [3.41, 1.63, 5.9], [7.87, 4.26, 0.18], [4.17, 4.91, 2.32], [3.95, 3.75, 3.99], [3.95, 9.49, 5.93], [3.34, 8.12, 1.42], [4.52, 6.46, 8.87], [2.22, 6.78, 1.86], [3.31, 2.58, 7.28], [8.03, 1.79, 9.02], [3.82, 2.17, 4.34], [3.35, 1.44, 2.21], [4.6, 0.89, 3.26], [8.46, 9.31, 1.52], [7.88, 6.9, 0.74], [6.22, 5.11, 6.4], [1.83, 3.36, 7.96], [2.95, 8.3, 5.16], [8.13, 0.53, 3.97], [6.21, 5.12, 3.87], [1.9, 0.87, 2.89], [4.9, 5.73, 0.87], [6.28, 8.8, 0.27], [4.27, 1.92, 8.57], [8.33, 6.19, 7.75], [7.45, 3.61, 7.21], [1.89, 3.09, 0.19], [3.2, 4.34, 7.52], [4.68, 3.52, 7.95], [2.34, 6.57, 8.67], [3.36, 9.31, 2.63], [2.13, 1.93, 4.68], [2.86, 5.81, 3.17], [8.35, 7.6, 3.43], [4.79, 3.18, 0.16], [4.78, 7.43, 0.81], [2.74, 2.63, 3.16], [1.45, 5.94, 0.55], [3.32, 3.92, 0.88], [2.47, 1.85, 8.64], [1.49, 5.32, 2.25], [8.45, 1.2, 6.57], [8.1, 8.8, 8.36], [2.02, 8.71, 3.61], [4.09, 4.74, 9.04], [8.0, 4.98, 2.61], [8.18, 3.11, 4.59], [8.43, 2.51, 2.14], [3.4, 2.23, 0.54], [1.94, 7.7, 0.45], [4.33, 8.96, 4.24], [2.37, 4.67, 9.07], [3.52, 7.87, 9.18], [8.32, 5.64, 5.22], [1.32, 8.61, 5.12], [4.82, 1.05, 4.97], [3.94, 6.55, 2.03], [2.68, 4.18, 2.56], [6.2, 7.24, 5.15], [2.17, 0.33, 5.93]], "H": [[4.5, 9.0, 6.84], [6.09, 0.37, 0.75], [2.78, 6.06, 4.31], [5.76, 8.09, 1.28], [5.78, 3.06, 0.79], [6.65, 5.89, 9.01], [9.35, 3.17, 4.58], [9.43, 1.43, 0.79], [1.49, 2.85, 5.05], [3.64, 8.78, 8.45], [1.11, 8.48, 0.14], [0.43, 5.13, 2.77], [3.54, 1.04, 1.02], [3.21, 5.13, 6.65], [6.81, 2.21, 5.92], [5.29, 6.56, 7.93], [1.89, 0.82, 8.65], [0.8, 3.42, 7.38], [6.21, 8.49, 3.46], [4.63, 5.77, 5.23], [0.94, 2.97, 0.87], [0.01, 7.48, 3.59], [4.96, 0.99, 8.38], [0.06, 2.65, 2.49], [5.93, 5.24, 1.14], [1.29, 6.37, 6.78], [1.05, 0.92, 2.09], [5.61, 3.44, 2.68], [6.72, 1.95, 3.43], [9.5, 0.99, 4.24], [0.81, 5.85, 4.58], [1.85, 7.9, 7.22], [0.6, 4.66, 5.68], [1.65, 0.35, 6.99], [9.2, 6.46, 2.03], [0.3, 5.88, 0.3], [0.09, 9.01, 1.5], [5.63, 0.97, 2.67], [5.45, 3.29, 6.16], [3.24, 7.24, 5.6], [6.29, 6.02, 3.1], [1.53, 7.85, 2.94], [0.12, 1.36, 6.47], [0.49, 7.91, 5.58], [5.84, 8.64, 8.68], [5.11, 7.28, 3.33], [3.66, 4.35, 4.96], [9.43, 5.8, 7.86], [5.92, 1.31, 5.27], [5.99, 7.8, 6.19], [6.9, 0.12, 5.66]], "N": [[7.66, 5.8, 9.22], [7.94, 9.02, 2.97], [7.8, 8.35, 0.36], [7.77, 7.12, 4.88], [7.84, 3.24, 8.65], [5.49, 7.98, 4.0], [5.81, 3.82, 6.97], [0.27, 5.57, 5.39], [7.63, 5.21, 6.68], [8.21, 7.74, 7.37], [8.42, 1.41, 0.98], [1.84, 6.92, 7.43], [7.74, 2.01, 3.54], [7.68, 4.62, 4.09], [5.19, 4.19, 3.21], [8.09, 0.74, 8.04], [7.74, 2.58, 6.09], [5.65, 5.78, 5.23], [8.17, 6.49, 2.17], [7.96, 3.96, 1.6], [7.92, 0.09, 5.52]]}}, "density": {"method": "It's an input.", "g_per_cm3": 1.97}, "pressure": {"method": "The static pressure at that density, in r²SCAN+rVV10 by our DFT code.", "known_error": "It was within 1.5 GPa of VASP's in 19 films. It depends on the quench, and isn't a prediction of a deposited film's stress.", "gpa": 4.0}, "thermal_conductivity": {"method": "Calculated by the harmonic theory of Allen and Feldman, in r²SCAN+rVV10 without spin, by our plane-wave PAW DFT code. That relaxed the cell's atoms again at its volume, to 0.003 eV/Å, and found its force constants by perturbation theory, at 500 eV and the k-point (¼, ¼, ¼). They were interpolated to 4×4×4 wavevectors, with the long-ranged forces of the Born charges. A mode's diffusivity sums its couplings to the others by the heat flux, and we gave that sum's delta function a Gaussian's standard deviation of 2.1 meV, which is four spacings of the lower half of the modes. The modes have Bose–Einstein statistics, and the structure is frozen at every temperature. Anharmonicity, the long free paths of sound waves, any electrons' heat and a film's interfaces are left out.", "known_error": "It failed its check, and can read far too low. For 17 films of silicon nitride, silicon and carbon at room temperature, it gave a median 0.7 of the measured value, and 0.4 to 1.0 for eight in ten. It told them apart no better than one constant does. Hydrogenated silicon came out at a third of the measured value, and a bulk diamond-like carbon at under a tenth. Three carbon films read 0.8 to 1.5 at room temperature, and 0.4 to 0.9 at 100 K.", "cautions": ["Some of these results are doubtful; see the notes after them."], "at_300_k_w_per_m_k": 1.3, "along_x_y_and_z_at_300_k_w_per_m_k": [0.583, 1.68, 1.63], "by_temperature_w_per_m_k": {"100 K": 0.429, "150 K": 0.704, "200 K": 0.943, "250 K": 1.14, "300 K": 1.3, "400 K": 1.53, "500 K": 1.68, "600 K": 1.77}, "notes_on_the_results": {"cautions": ["In this cell, halving or doubling the Gaussian changes the value at 300 K by 11%.", "In this cell, halving or doubling the Gaussian changes the value at 100 K by 26%."]}}, "dielectric_response": {"method": "Perturbation theory in r²SCAN+rVV10 by our DFT code, on a shifted 2×2×2 mesh, with the ions' part from the harmonic modes at Γ. One soft mode can dominate that part in a cell.", "known_error": "These weren't checked against measurements, and defect levels in a quenched cell's gap can inflate them. In 16 cells the electronic constant was a median 7% above that of a method in VASP, and the static one 11%.", "electronic_dielectric_constant": 5.04, "static_dielectric_constant": 7.13, "mean_born_charges_e": {"B": 0.68, "H": -0.06, "N": -1.88}}, "notes_on_the_results": {"remarks": ["1 of the 6 melts ended with crystallites or stacked layers, and is left out."]}, "run_times": ["r²SCAN+rVV10 relaxation, perturbation theory with a field and Allen–Feldman sums in our DFT code (134 atoms): 533 s on 16 vCPUs (AMD EPYC)."]}